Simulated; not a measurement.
{"formula": "NaPaSe2", "space_group": "R-3m", "property": "electric field gradients and quadrupole couplings", "method": {"name": "r²SCAN+rVV10", "program": "dft", "known_error": "In our tests on 74 crystals, none a known magnet or with a U, 83 quadrupole couplings lay typically 10% from the measured ones, but small ones can be far off, and in four salts with nearly degenerate d orbitals Fe's Mössbauer splittings were mostly 1.6 to 3 times too large."}, "notes": ["The gradients are for atoms at rest. Vzz is the tensor's principal value of largest size. A coupling is the size of eQVzz/h, for the isotope's tabulated quadrupole moment Q (Stone, IAEA, INDC(NDS)-0833, 2021).", "Spin–orbit coupling is left out, which can move the gradients at and beside Pa. In our tests it moved some heavy elements' by next to nothing, and Bi's in Bi₂Se₃ by over half.", "The gradients are those of the magnetic state, whose order, uneven filling of the orbitals or slight distortion can give a site a gradient or an asymmetry that the structure's symmetry forbids. Where it makes a site's atoms differ, the largest is given. An NQR line leaves out the hyperfine field of that order, which would split it.", "The remaining notes are on the crystal's structure and ground state.", "Few compounds of Pa have been made, so a missing competing phase is likelier than usual.", "A partly filled 5f shell has several states in r²SCAN, and a calculation can end in one that is up to 0.1 eV per atom above the lowest, with another gap and another ranking of the magnetic orders.", "r²SCAN puts the filled 5f levels of protactinium too high and the empty ones too low, which can close a gap.", "r²SCAN+rVV10 can give a metal moments that are too large, or that the real one lacks, and can choose the wrong order."], "caution": "Some of these results are doubtful; see the notes after them.", "structure": {"cell": {"a": 4.049, "c": 21.441}, "sites": [["Na", "3a", 0, 0, 0], ["Pa", "3b", 0, 0, 0.5], ["Se", "6c", 0, 0, 0.2483]], "relaxed_in": "r²SCAN+rVV10", "starting_structure": "a calculated one from the Open Quantum Materials Database"}, "values": {"sites": {"Na": {"Vzz_1e21_V_per_m2": -0.15, "asymmetry": 0.11, "Vzz_axis": "at 37° to its shortest bond (to Se)", "isotope": "23Na", "quadrupole_coupling_size_MHz": 0.366, "highest_NQR_line_MHz": 0.183}, "Pa": {"Vzz_1e21_V_per_m2": null}, "Se": {"Vzz_1e21_V_per_m2": 0.94, "asymmetry": 0.67}}}, "ground_state": {"method": "r²SCAN+rVV10", "program": "dft", "energy_above_hull_meV_per_atom": 32, "magnetic_order": "antiferromagnetic"}, "notes_on_the_results": {"notes": ["In 10²¹ V/m², Vzz comes out as −8.38 (asymmetry 0.06) at Pa. That isn't given as a value, since the f shell may be partly filled, and this calculation can't be relied on for which of its orbitals are filled.", "At Se, a coarser mesh of k-points may change the gradient by up to a quarter, or by 0.04 × 10²¹ V/m² where it is small.", "The remaining notes are on the crystal's structure and ground state.", "The ground state's moments on protactinium are the spins alone, without the orbital moments that spin–orbit coupling brings. The real moments on protactinium, and their order, may be quite different, or they may vanish.", "A distortion to a lower symmetry strains the crystal by up to 1.3%, which is averaged out in the structure that is given.", "Spin–orbit coupling takes the ground state's density of states at the Fermi level from 0.41 to 0.58 per eV per atom. So large a change may come from a sharp peak, and is then unreliable."]}, "run_times": {"this_property": ["r²SCAN+rVV10 single point with electric field gradients, 2 runs (8 atoms, spin-polarised): 69 s (972 k-points) and 2.2 min (2,000 k-points) on 16 vCPUs (Intel Xeon)."]}}